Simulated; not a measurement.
{"formula": "CaCu2O4", "space_group": "I4_1/a", "property": "point defect", "of": {"defect": "interstitial O"}, "method": {"name": "DD-RSH-CAM supercell at one k-point, with the atoms held where r²SCAN left them after a search in PBEsol, and corrected for its size", "program": "VASP 6.6.1, with our DFT code for the band gap and the permittivities, and pydefect 0.10.1 for the correction", "known_error": "This sort of defect wasn't checked systematically, but donors' levels deeper than 0.1 eV were 0.4 eV from measured ones on average, and anion vacancies' 0.2 eV."}, "notes": ["Charges from +2 to −2 were calculated, in a supercell of 84 atoms whose images lie 10.2 Å apart. There, at one mean-value k-point, away from Γ, VASP relaxed 15 defect structures with PBEsol, and then, with r²SCAN, the best at each charge that the defect held. A relaxation stops, often at its first step in the second functional, once it is predicted to gain under 4 meV more in the first or 8 meV in the second, and that gain is counted. One that runs out of steps may have up to 50 meV left. The size correction (after Kumagai and Oba) uses a static permittivity of 10.1 to 14.5 by axis.", "Each charge's spin was chosen at a k-point that splits degenerate levels, and in PBEsol unless another came close there, so a higher one may be the true one. Only its likeliest places were calculated, so a lower one may have been missed. Only the nearest neighbours are listed, so longer bonds may be left out.", "The remaining notes are on the crystal's structure and ground state.", "In our tests on oxides and fluorides of Cu or Ag that is beyond divalent, the gap in r²SCAN was typically 45 to 65% narrower than HSE06's, which may itself be too wide."], "caution": "Some of these results are doubtful; see the notes after them.", "structure": {"origin_choice": 2, "cell": {"a": 5.706, "c": 9.391}, "sites": [["Ca", "4a", 0, 0.25, 0.125], ["Cu", "8d", 0, 0, 0.5], ["O", "16f", 0.1423, 0.0246, 0.3257]], "relaxed_in": "r²SCAN", "starting_structure": "a calculated one from the Materials Project"}, "values": {"host_band_gap_eV": 2.97}, "ground_state": {"method": "r²SCAN", "program": "our DFT code", "energy_above_hull_meV_per_atom": 0, "magnetic_order": "none"}, "notes_on_the_results": {"notes": ["VASP then ran DD-RSH-CAM on two of the defect's structures and on the perfect cell, with the atoms held. Those are the states that were stable in r²SCAN or might become so, and the hybrid hasn't tested any other charge. The valence-band top is the perfect cell's highest level, moved by r²SCAN's step from its k-point to the true top, and the gap of 3.0 eV is DD-RSH-CAM's by our DFT code. DD-RSH-CAM's share of exact exchange falls from 100% at short range to 12% at long range, which is the inverse of the crystal's electronic permittivity, and is half way between at 0.3 Å. In our tests DD-RSH-CAM gives Cu₂O its measured gap, but makes those of CuCl, CuBr and CuI 0.5 to 0.8 eV too wide.", "As the Fermi level rises through the gap, the defect's charge seems to go from +1 to 0. (+1/0) isn't settled, and came out 2.74 eV above the valence-band top and 0.23 eV below the conduction-band bottom. No negative state was found to be stable in the gap.", "Counting from the valence-band top, the study from r²SCAN's energies, in HSE06's gap of 2.3 eV, has (+1/0) at 0.74 eV. That puts (+1/0) 1.52 eV below HSE06's conduction-band bottom.", "At a charge of 0, it has 1 O at 1.39 Å. At a charge of +1, with one unpaired electron, it has 1 O at 1.32 Å.", "At a charge of +1, DD-RSH-CAM leaves a force of 2.6 eV/Å, net of any in the perfect cell, on an atom, so that state might gain up to some tenths of an eV by relaxing.", "At a charge of +1 the host's own atoms have taken moments in the hybrid, which the runs without spin lack. That can make it far too stable, so these levels and energies can't be trusted.", "The remaining notes are on the crystal's structure and ground state.", "Learned potentials relaxed some other structures of this formula and put them higher, and DFT didn't calculate them, so one may still be lower."]}, "run_times": {"this_property": ["Our DFT code, r²SCAN DFPT permittivity and Born charges with their ground state (14 atoms, 144 k-points, further k-points of its own for the field's response): 11 s on 16 vCPUs (AMD EPYC).", "Our DFT code, RPA@r²SCAN dielectric matrix at one q-point with its ground state (14 atoms, 4 k-points, 638 empty bands, 150 eV screening cutoff): 12 s on 16 vCPUs (AMD EPYC).", "Our DFT code, DD-RSH-CAM single point (14 atoms, 5×5×5 k-mesh): 90 s on 16 vCPUs (AMD EPYC).", "Our DFT code, DD-RSH-CAM's screened stand-in single point with band energies (14 atoms, 5×5×5 k-mesh, bands at 2 k-points): 1.9 min on 16 vCPUs (AMD EPYC).", "Our DFT code, r²SCAN single point (14 atoms, 4×4×4 k-mesh): 4 s on 4 vCPUs (AMD EPYC 9R45).", "Our DFT code, HSE06 single point with band energies (14 atoms, 5×5×5 k-mesh, bands at 2 k-points): 71 s on 16 vCPUs (AMD EPYC).", "Our DFT code, r²SCAN single point with band energies (14 atoms, 5×5×5 k-mesh, bands at 4 k-points): 27 s on 4 vCPUs (AMD EPYC 7571).", "Our DFT code, r²SCAN DFPT Γ-point phonons, permittivity and Born charges with their ground state (14 atoms, 144 k-points, further k-points of its own for the field's response): 92 s on 16 vCPUs (AMD EPYC).", "pydefect, finite-size charge corrections, 13 runs: 2 to 4 s each on 4 vCPUs, summing to 33 s.", "Its runs, timed or not, include those on the perfect crystal, and the semilocal search for the defect's structures."]}}